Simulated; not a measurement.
{"formula": "CuSbTe", "space_group": "C2/m", "property": "orbital make-up of the electronic states", "method": {"name": "r²SCAN+rVV10, with Löwdin's projections of the states", "program": "our DFT code", "known_error": "In our tests on 61 crystals, our DFT code and VASP agreed within 0.05 eV on a centre and 1 point on a share nine times in ten, but another choice of orbitals often changes a share by 10 to 60% of itself, and typically moves a centre by 0.1 eV, or by 0.3 for an early metal's d and 0.7 for a metal's p."}, "notes": ["Our DFT code projects the states on free atoms' orbitals, made orthogonal by Löwdin's method, and our own script averages over energy, so counts and shares are approximate.", "A shell's centre is the mean energy of the middle 80% of its filled states, over all its element's atoms, and its marks are the means around their 10% and 90% points. Its count includes its share of the bonds, so a formally empty shell has one too.", "Energies are from the Fermi level, and states are counted down to −12 eV, or −17 for Sb 5s, Sb 5p, Te 5s and Te 5p. A shell may have gaps between its marks, so its centre is a mean and needn't be a level. Weight in a distant band can pull a mark far out, and the centre too.", "Densities of states are of both spins, and are converged to about 5%, except beside narrow peaks and in dips. Those at the Fermi level are averaged over about 0.1 eV, so beside a steep edge they take in its tail.", "The rest of the states lies in shells that aren't named, such as most elements' outer s, or in no orbital, as between the atoms. Most metals' empty p shells aren't projected on, so their neighbours' counts and shares take in part of that weight.", "These states are calculated without spin–orbit coupling, which would split Sb 5p and Te 5p.", "The remaining notes are on the crystal's structure and ground state.", "r²SCAN+rVV10 puts Cu's and Ag's filled d levels too high, so such a compound's gap is typically 0.6 to 1.1 eV too narrow, and can close."], "caution": "The crystal's structure or ground state is in some doubt; see the notes after the results.", "values": {"filled_shells": {"Cu 3d": {"electrons_per_atom": 9.8, "centre_eV": -3.14, "lower_mark_eV": -4.3, "upper_mark_eV": -2.0}, "Sb 5s": {"electrons_per_atom": 1.8, "centre_eV": -9.73, "lower_mark_eV": -12.9, "upper_mark_eV": -4.1}, "Sb 5p": {"electrons_per_atom": 3.1, "centre_eV": -3.84, "lower_mark_eV": null, "upper_mark_eV": -1.6}, "Te 5s": {"electrons_per_atom": 1.9, "centre_eV": -11.95, "lower_mark_eV": -13.1, "upper_mark_eV": -7.0}, "Te 5p": {"electrons_per_atom": 4.5, "centre_eV": -3.55, "lower_mark_eV": -6.0, "upper_mark_eV": -1.2}}, "states_at_the_fermi_level_per_eV_per_atom": 0.093, "mean_states_per_eV_per_atom_in_ranges_from_the_fermi_level": {"−1.5 to 0 eV": 0.31, "−0.3 to 0 eV": 0.15, "0 to 0.3 eV": 0.091, "0 to 1.5 eV": 0.49}, "shares_at_the_fermi_level_percent": {"Te 5p": 44, "Sb 5p": 28, "Cu 3d": 19, "Sb 5s": 4, "Te 5s": 1, "the rest": 5}, "states_at_the_fermi_level_per_eV_per_atom_of_its_element": {"Cu 3d": 0.052, "Sb 5s": 0.011, "Sb 5p": 0.078, "Te 5s": 0.002, "Te 5p": 0.12}}, "structure": {"cell": {"a": 11.599, "b": 4.25, "c": 6.975, "beta": 103.2}, "sites": [["Cu", "4i", 0.1875, 0, 0.4771], ["Sb", "4i", 0.2027, 0, 0.8648], ["Te", "4i", 0.4083, 0, 0.7013]], "relaxed_in": "r²SCAN+rVV10", "starting_structure": "a calculated one from the Alexandria database"}, "ground_state": {"method": "r²SCAN+rVV10", "program": "our DFT code", "energy_above_hull_meV_per_atom": 100, "magnetic_order": "none"}, "notes_on_the_results": {"notes": ["Part of Sb 5p lies far down, among the s bands, which pull its lower mark down to −8.3 eV, so that isn't given as a value.", "Within 1.5 eV of the Fermi level the density of states, per eV and atom and averaged over about 0.1 eV, is highest (0.81) at the lower end of that range. Within 1.5 eV of the Fermi level it is lowest (0.070) at +0.05 eV.", "The remaining notes are on the crystal's structure and ground state.", "The crystal's relaxation moved far from the starting structure.", "The crystal's relaxation began in space group P-1 with 6 atoms in the primitive cell, and ended within 0.03 Å of the higher symmetry of space group C2/m.", "Another structure of this formula, one built by analogy with a form of CuAsTe, in space group Pnma, lies 79 meV per atom below the crystal."]}, "run_times": {"this_property": ["Our DFT code, r²SCAN+rVV10 single point with density of states (6 atoms, 378 k-points, 2,040-point k-mesh for the density of states): 56 s on 16 vCPUs (AMD EPYC)."]}}